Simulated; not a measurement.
{"formula": "LaPtO3", "space_group": "Pbcm", "property": "lattice thermal conductivity", "of": {"temperature_K": 600}, "method": {"name": "the phonons' Boltzmann equation with three-phonon, four-phonon and isotope scattering but none by spins, and wave-like tunnelling between branches, on forces from r²SCAN", "program": "The DFT code, phono3py 4.13 and FourPhonon 1.3, with our own scripts for the force constants", "known_error": "In our test of r²SCAN near 300 K on 7 crystals with such strongly damped phonons, it was typically a factor of 1.4 from the measured value, and mostly too low. None of those was a metal or a magnet, or held hydrogen."}, "notes": ["The crystal is taken as perfectly ordered, and any mixing of its elements on one kind of site, as in a solid solution, would usually lower the conductivity, and greatly if their masses differ widely.", "The conductivity is a mean over directions, for the perfect lattice as it is at 0 K, whether or not that survives to this temperature.", "The force constants were fitted to the forces in 64 randomly displaced supercells, without the long-range forces of Born charges, for which the crystal's gap in r²SCAN is too narrow.", "The forces are those of the antiferromagnetic state that was calculated, at 0 K. Heat that the spins carry is left out, and so is their scattering of phonons. That scattering would lower the lattice's part, above all where the spins are disordered. In our test at 300 K, MnF₂, MnO and MnTe, and NiO and Fe₂O₃ with a U, came out at 0.7 to 1.4 times their measured conductivities, but Cr₂O₃ at 3.4 times.", "The strongest bonds set the cubic forces' share, which says little of a loosely held atom.", "The carriers' medians are weighted by the heat that each mode carries, and that of the free path needn't be the product of the other two. These medians follow whichever modes still carry the heat, so more scattering can raise them.", "Branches are counted from the lowest at each wavevector.", "The phonons' mesh has 351 wavevectors, and a listed mode's share of the heat is that of all its equivalent wavevectors together. The modes nearest Γ also stand for the longer waves that the mesh misses, so their shares, and those of the lowest frequencies, depend on the mesh.", "Tunnelling between branches is in the conductivity, and is left out of the shares of the heat and of the medians.", "An element's sites are numbered in the order in which the structure lists them.", "The heat capacity and the diffusivity too are the vibrations' alone.", "Wavevectors q are in the reciprocal axes of the conventional cell.", "The values leave out spin–orbit coupling.", "The remaining notes are on the crystal's structure and ground state.", "With spin–orbit coupling a gap in r²SCAN is usually too narrow, so it needn't be nearer the real one than the gap without.", "r²SCAN can choose the wrong magnetic order, or give one to a crystal that really has none."], "caution": "Some of these results are doubtful; see the notes after them.", "structure": {"cell": {"a": 4.054, "b": 13.08, "c": 5.649}, "sites": [["La", "4d", 0.2364, 0.0814, 0.25], ["Pt", "4d", 0.4324, 0.8314, 0.25], ["O", "4c", 0.3603, 0.25, 0], ["O", "8e", 0.2441, 0.5791, 0.5085]], "relaxed_in": "r²SCAN", "starting_structure": "a calculated one from the Alexandria database"}, "values": {"conductivity_W_per_m_K": 2.5, "conductivity_by_axis_W_per_m_K": {"a": 1.8, "b": 2.1, "c": 3.6}, "isotopically_pure_conductivity_W_per_m_K": 2.5, "conductivity_in_100_nm_grains_W_per_m_K": 2.0, "conductivity_by_axis_within_one_100_nm_grain_W_per_m_K": {"a": 1.4, "b": 1.8, "c": 2.9}, "frequency_below_which_heat_is_carried_in_100_nm_grains_cm-1": {"50%": 63, "90%": 303}, "percent_of_heat_by_the_lowest_three_branches_in_100_nm_grains": 47, "lattice_thermal_diffusivity_mm2_per_s": 0.95, "isochoric_heat_capacity_MJ_per_m3_K": 2.61, "heat_carriers": {"median_free_path_nm": 15, "median_speed_km_per_s": 2.2, "median_lifetime_ps": 5.9, "percent_of_heat_capacity_that_carries_half_the_heat": 1.1}, "frequency_below_which_heat_is_carried_cm-1": {"50%": 52, "90%": 224}, "percent_of_heat_by_frequency_cm-1": {"0 to 50": 47, "50 to 100": 34, "100 to 150": 7, "150 to 200": 1, "200 to 250": 2, "250 to 300": 1, "300 to 350": 2, "350 to 400": 2, "over 400": 4}, "percent_of_heat_by_branch": {"1": 20, "2": 21, "3": 14, "4": 7, "5": 9, "6": 4, "7 to 60": 24}, "modes_that_carry_the_most_heat": [{"branch": 3, "at": "q = (0, 0, 1/9)", "equivalent_wavevectors": 2, "frequency_cm-1": 37, "speed_km_per_s": 5.5, "lifetime_ps": 22, "percent_of_heat": 3.9}, {"branch": 3, "at": "q = (1/13, 0, 0)", "equivalent_wavevectors": 2, "frequency_cm-1": 27, "speed_km_per_s": 4.0, "lifetime_ps": 34, "percent_of_heat": 3.1}, {"branch": 2, "at": "q = (1/13, 0, 1/9)", "equivalent_wavevectors": 4, "frequency_cm-1": 24, "speed_km_per_s": 2.5, "lifetime_ps": 40, "percent_of_heat": 2.6}, {"branch": 3, "at": "q = (1/13, 0, 1/9)", "equivalent_wavevectors": 4, "frequency_cm-1": 45, "speed_km_per_s": 4.8, "lifetime_ps": 9.9, "percent_of_heat": 2.4}, {"branch": 1, "at": "q = (1/13, 0, 0)", "equivalent_wavevectors": 2, "frequency_cm-1": 13, "speed_km_per_s": 2.0, "lifetime_ps": 100, "percent_of_heat": 2.3}, {"branch": 1, "at": "q = (0, 1/3, 0)", "equivalent_wavevectors": 2, "frequency_cm-1": 18, "speed_km_per_s": 2.1, "lifetime_ps": 54, "percent_of_heat": 2.2}, {"branch": 2, "at": "q = (0, 0, 1/9)", "equivalent_wavevectors": 2, "frequency_cm-1": 18, "speed_km_per_s": 2.6, "lifetime_ps": 48, "percent_of_heat": 2.0}, {"branch": 5, "at": "q = (1/13, 1/3, 1/9)", "equivalent_wavevectors": 8, "frequency_cm-1": 56, "speed_km_per_s": 3.9, "lifetime_ps": 5.6, "percent_of_heat": 1.9}], "heat_capacity_weighted_anharmonic_linewidth_percent_of_frequency": 5.1, "cubic_forces_at_classical_thermal_displacements_percent_of_harmonic": 24, "four_phonon_percent_of_heat_carrying_phonons_scattering": 6, "tunnelling_percent_of_conductivity": 15}, "ground_state": {"method": "r²SCAN", "program": "dft", "energy_above_hull_meV_per_atom": 54, "magnetic_order": "antiferromagnetic"}, "notes_on_the_results": {"notes": ["The conductivity would be 6% higher without four-phonon scattering, and unchanged in the relaxation-time approximation.", "Our own correction for the longest sound waves, which phono3py's mesh samples poorly, gives 11% of the conductivity.", "The grains' walls are taken to scatter every phonon. The conductivity in grains includes 0.37 W/(m K) of tunnelling, which was calculated again with the walls' scattering added to the modes' widths. The values by axis within one grain include tunnelling.", "Tunnelling isn't calculated again for the mean values without four-phonon scattering and with one isotope of each element, but is held at 0.37 W/(m K).", "By the fitted force constants, the lowest optical mode at Γ is 50 cm⁻¹, moving the atoms mostly along a, with 61% of its kinetic energy on La, 27% on Pt and 12% on O (11% on O2); and the lowest mode of the waves that double the cell, at q = (0, 1/2, 0), is 27 cm⁻¹, moving the atoms mostly along a, with 49% of its kinetic energy on Pt, 39% on La and 12% on O. Under 40 cm⁻¹ the fit can be off by tens of cm⁻¹, and can hide a weak instability. A mode can be low because its atoms are heavy, so these shares needn't show which atom is held most loosely.", "At 600 K its phonons are strongly damped. Heat then also shifts their frequencies, which is left out, and can change the value by a third or more.", "A separate calculation of its harmonic spectrum, by frozen waves, found no imaginary mode at its own wavevectors.", "The remaining notes are on the crystal's structure and ground state.", "Without a U, the gap in r²SCAN of a compound with moments on an open d shell can be several times too narrow.", "The moments vanish in a run with spin–orbit coupling, so the magnetic order that is given may exist only without it."]}, "run_times": {"this_property": ["Drawing of randomly displaced supercells: 2 s on 4 vCPUs (AMD EPYC).", "r²SCAN single point, 74 runs (spin-polarised): from 52 s (80 atoms, 16 k-points) to 6.1 min (100 atoms, 36 k-points) on 16 vCPUs (AMD EPYC), summing to 2.4 h.", "phono3py and FourPhonon, phonon Boltzmann transport with three-phonon scattering and randomly sampled four-phonon processes, after a fit of force constants to given forces (20 atoms, 351 three-phonon q-points): 2.6 min on 16 vCPUs (Intel Xeon).", "Together these used 39 vCPU-hours."]}}